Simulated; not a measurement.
{"formula": "CuInZrTe2S", "space_group": "Cmcm", "property": "electric field gradients and quadrupole couplings", "method": {"name": "r²SCAN", "program": "dft", "known_error": "In our tests on 74 crystals, 83 quadrupole couplings of various elements lay typically 10% from the measured ones, and within 25% four times in five, though small ones can be far off."}, "notes": ["The gradients are for atoms at rest. Vzz is the tensor's principal value of largest size. A coupling is the size of eQVzz/h, for the isotope's tabulated quadrupole moment Q (Stone, IAEA, INDC(NDS)-0833, 2021).", "Spin–orbit coupling is left out, which can move the gradients at and beside In and Te. In our tests it moved some heavy elements' by next to nothing, and Bi's in Bi₂Se₃ by over half.", "The remaining notes are on the crystal's structure and ground state.", "r²SCAN puts Cu's and Ag's filled d levels too high, so such a compound's gap is typically 0.6 to 1.1 eV too narrow, and can close."], "caution": "Some of these results are doubtful; see the notes after them.", "values": {"sites": {"Cu": {"Vzz_1e21_V_per_m2": 2.55, "asymmetry": 0.81, "Vzz_axis": "along c", "isotope": "63Cu", "quadrupole_coupling_size_MHz": 13.6, "highest_NQR_line_MHz": 7.49}, "In": {"Vzz_1e21_V_per_m2": -4.96, "asymmetry": 0.24, "isotope": "115In", "quadrupole_coupling_size_MHz": 92.5, "highest_NQR_line_MHz": 15.3}, "Zr": {"Vzz_1e21_V_per_m2": -2.78, "asymmetry": 0.35, "isotope": "91Zr", "quadrupole_coupling_size_MHz": 11.8, "highest_NQR_line_MHz": 3.47}, "Te": {"Vzz_1e21_V_per_m2": 11.9, "asymmetry": 0.25}, "S": {"Vzz_1e21_V_per_m2": 3.12, "asymmetry": 0.38, "isotope": "33S", "quadrupole_coupling_size_MHz": 5.24, "highest_NQR_line_MHz": 2.68}}}, "structure": {"cell": {"a": 3.958, "b": 15.061, "c": 10.078}, "sites": [["Cu", "4c", 0, 0.4739, 0.25], ["In", "4c", 0, 0.7184, 0.25], ["Zr", "4a", 0, 0, 0], ["Te", "8f", 0, 0.3625, 0.054], ["S", "4c", 0, 0.0551, 0.25]], "relaxed_in": "r²SCAN", "starting_structure": "a calculated one from the Open Quantum Materials Database"}, "ground_state": {"method": "r²SCAN", "program": "dft", "energy_above_hull_meV_per_atom": 96, "magnetic_order": "none"}, "notes_on_the_results": {"notes": ["By Löwdin's projections, Cu's d orbitals hold 9.76 electrons, and dxy + dx²−y² − (dxz + dyz)/2 − dz² is +0.03, with z along the axis of Vzz. These counts move charge from anions to cations, so they compare only between sites with like neighbours, and to about 0.03 electron. A positive imbalance makes Vzz more positive, but uneven p orbitals, which aren't counted, often outweigh it.", "Where the asymmetry is near 1, Vzz's sign and axis say little."]}, "run_times": {"this_property": ["r²SCAN single point with electric field gradients, 2 runs (12 atoms): 13 s (320 k-points) and 24 s (800 k-points) on 16 vCPUs (AMD EPYC).", "r²SCAN single point (12 atoms, 320 k-points): 16 s on 16 vCPUs (AMD EPYC).", "Together these used 14 vCPU-minutes."]}}